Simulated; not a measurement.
{"material": "VPd₃ on InP(110)", "family": "metallic compounds on III–V and II–VI semiconductors", "design": {"semiconductor": "InP", "face": "(110)", "contact": "VPd3"}, "name": "VPd₃ on InP(110)", "semiconductor": "InP", "semiconductor_face": "(110)", "contact": "VPd3", "contact_structure": "relaxed from COD 2311010", "contact_space_group": "I4/mmm", "spin": "none, so any magnetic order is left out", "terminating_element": null, "segregated_element": null, "method": "Periodic cells of alternating semiconductor and contact, each with two interfaces and its own orientation of the contact, which takes the strain. The learned potential PET-MAD chose each cell's endings and arrangement. Our DFT code then relaxed all but the semiconductor's middle in r²SCAN (PAW, 480 eV). A barrier joins r²SCAN's Fermi level to the bulk's HSE06 band edges through the electrostatic potential in that middle, with spin–orbit coupling in the valence edge. It and the interface energy are means of the cell's two interfaces. The interface energy is against the bulk semiconductor and the strained contact, whose strain energy is the learned potential's, at the chemical potentials given, and against the pure element for any added atoms. A relaxation has settled once its forces are under 0.12 eV/Å and the next step promises under 0.03 eV, or once they are under 0.35 eV/Å and two steps have gained under 0.03 eV.", "check_against_measurements": {"summary": "This method failed its comparison with measurements on such contacts. Against 47 published barriers of cleanly laid contacts on III–V crystals, nearly all pure metals and two on an antimony-covered face, it was 0.30 eV off (root mean square), and 0.19 eV too low on average. The difference between two contacts on one crystal was 0.22 eV off, which is worse than the 0.17 eV of predicting none, though the difference between two semiconductors under one metal did beat that. These compounds, the ordered alloys and interface energies are unchecked. So these values are this method's, and aren't known to be a real contact's.", "properties": {}}, "notes": ["every interface is clean and at 0 K; the search lets the outer 3 to 4 Å of each crystal mix, which for a reactive metal can take up most or all of the contact, as that may be only 11 Å thick", "the search is short and can miss the lowest arrangement, and the barriers have no image lowering or band bending", "the k-mesh is shifted to leave out the zone's centre, so states at a band's very edge aren't sampled; a negative barrier means that the Fermi level lies in the band, and its size is rough", "VASP supplied the band edges' small steps from the k-mesh to the true extrema, and the spin–orbit shift"], "caution": "Some of these results are doubtful; see the notes after them.", "electron_barrier_eV": 0.43, "hole_barrier_eV": 0.91, "hse06_band_gap_eV": 1.34, "interface_energy_J_per_m2": -0.38, "values_are": "means over the cells", "cells_without_a_result": 0, "barrier_standard_error_eV": 0.18, "barrier_standard_error_is": "from the difference between a cell's two interfaces", "chemical_potentials_against_the_elements_eV": {"In": -0.38, "P": -0.38, "V": -0.49, "Pd": -0.16}, "cells": [{"contact_face": "(101)", "contact_strains_percent": [2.5, -3.4], "area_angstrom2": 49.3, "formula": "In23P25Pd37V9", "electron_barrier_eV": 0.43, "hole_barrier_eV": 0.91, "interface_energy_J_per_m2": -0.38, "rough_electron_barriers_at_the_semiconductors_upper_and_lower_faces_from_the_field_in_its_middle_eV": [0.25, 0.61], "k_mesh": [4, 4, 1], "largest_force_eV_per_angstrom": 0.069, "relaxation_settled": true, "thickest_mixed_layer_angstrom": 2.8, "contact_atoms": 46, "contact_atoms_over_3.6_angstrom_from_the_semiconductors": 16, "structure_from_the_learned_potential": {"lattice_angstrom": [[4.174, 5.904, 0.0], [-4.174, 5.904, 0.0], [-0.742, -4.991, 37.134]], "species": ["V", "V", "V", "Pd", "Pd", "Pd", "Pd", "P", "P", "Pd", "Pd", "In", "Pd", "Pd", "Pd", "Pd", "In", "P", "In", "P", "P", "P", "In", "In", "In", "In", "P", "P", "In", "In", "P", "P", "In", "In", "P", "P", "In", "In", "P", "P", "In", "In", "P", "P", "In", "In", "P", "P", "In", "In", "P", "P", "P", "P", "In", "In", "In", "Pd", "Pd", "In", "Pd", "Pd", "Pd", "P", "P", "Pd", "P", "Pd", "Pd", "Pd", "V", "V", "V", "Pd", "Pd", "Pd", "Pd", "Pd", "Pd", "Pd", "Pd", "Pd", "V", "V", "V", "Pd", "Pd", "Pd", "Pd", "Pd", "Pd", "Pd", "Pd", "Pd"], "cartesian_positions_angstrom": [[-1.977, 6.96, -14.96], [2.173, 5.049, -14.938], [-1.99, 3.037, -14.861], [-0.394, 8.817, -13.991], [-0.235, 1.139, -13.99], [-0.261, 5.12, -13.926], [-2.887, 4.929, -13.117], [3.043, 5.014, -12.832], [-1.039, 3.144, -12.701], [1.481, 7.119, -12.756], [1.338, 3.139, -12.744], [-1.206, 6.799, -11.962], [0.183, 0.94, -11.179], [-0.137, 9.082, -11.11], [2.101, 5.192, -10.694], [-1.839, 4.373, -10.668], [1.892, 7.738, -9.858], [0.249, 10.956, -9.717], [1.672, 2.601, -9.612], [0.121, 4.691, -9.498], [-2.054, 7.422, -7.318], [2.098, 7.375, -7.302], [0.007, 5.904, -7.283], [-4.144, 5.926, -7.269], [-2.087, 8.855, -5.218], [-2.087, 2.952, -5.218], [0.0, 10.331, -5.218], [0.0, 4.428, -5.218], [-4.174, 5.904, -3.131], [0.0, 5.904, -3.131], [-2.087, 7.38, -3.131], [2.087, 7.38, -3.131], [-2.087, 8.855, -1.044], [-2.087, 2.952, -1.044], [0.0, 10.331, -1.044], [0.0, 4.428, -1.044], [-4.174, 5.904, 1.044], [0.0, 5.904, 1.044], [-2.087, 7.38, 1.044], [2.087, 7.38, 1.044], [-2.087, 8.855, 3.131], [-2.087, 2.952, 3.131], [0.0, 10.331, 3.131], [0.0, 4.428, 3.131], [-4.174, 5.904, 5.218], [0.0, 5.904, 5.218], [-2.087, 7.38, 5.218], [2.087, 7.38, 5.218], [2.082, 8.854, 7.268], [2.068, 2.988, 7.286], [0.005, 10.335, 7.326], [-0.017, 4.448, 7.331], [-2.125, 7.439, 9.368], [2.071, 7.363, 9.372], [-0.11, 5.849, 9.488], [-0.062, 11.598, 9.538], [-1.676, 3.517, 10.938], [0.587, 1.823, 11.308], [1.91, 5.921, 11.37], [-1.09, 8.778, 11.451], [-1.199, 5.976, 12.122], [0.405, 10.767, 12.1], [1.5, 8.284, 13.286], [0.74, 6.037, 13.347], [-0.325, 2.261, 13.338], [1.535, 3.826, 13.421], [-2.797, 5.864, 14.059], [3.091, 6.005, 14.306], [-0.913, 7.788, 14.382], [-0.983, 4.204, 14.458], [0.746, 1.948, 15.361], [0.628, 9.881, 15.331], [0.711, 5.919, 15.614], [-1.799, 5.956, 16.32], [2.37, 3.932, 16.132], [2.358, 7.966, 16.131], [-0.146, 7.899, 17.064], [3.977, 5.952, 16.991], [-0.145, 3.972, 17.093], [-2.67, 7.919, 17.984], [1.556, 5.941, 18.027], [-2.697, 3.965, 17.937], [-0.996, 2.016, 18.817], [-0.993, 5.926, 18.833], [-1.001, 9.87, 18.826], [-3.538, 5.943, 19.615], [0.673, 3.974, 19.679], [0.66, 7.905, 19.681], [-1.844, 7.916, 20.57], [2.323, 5.948, 20.626], [-1.859, 3.961, 20.535], [-0.174, 2.007, 21.446], [-0.232, 5.913, 21.41], [-0.182, 9.904, 21.465]]}, "structure_relaxed_in_r2scan": {"lattice_angstrom": [[4.174, 5.904, 0.0], [-4.174, 5.904, 0.0], [-0.707, -4.969, 37.139]], "species": ["V", "V", "V", "Pd", "Pd", "Pd", "Pd", "P", "P", "Pd", "Pd", "In", "Pd", "Pd", "Pd", "Pd", "In", "P", "In", "P", "P", "P", "In", "In", "In", "In", "P", "P", "In", "In", "P", "P", "In", "In", "P", "P", "In", "In", "P", "P", "In", "In", "P", "P", "In", "In", "P", "P", "In", "In", "P", "P", "P", "P", "In", "In", "In", "Pd", "Pd", "In", "Pd", "Pd", "Pd", "P", "P", "Pd", "P", "Pd", "Pd", "Pd", "V", "V", "V", "Pd", "Pd", "Pd", "Pd", "Pd", "Pd", "Pd", "Pd", "Pd", "V", "V", "V", "Pd", "Pd", "Pd", "Pd", "Pd", "Pd", "Pd", "Pd", "Pd"], "cartesian_positions_angstrom": [[-1.992, 6.942, -14.921], [2.143, 5.03, -15.008], [-1.986, 3.05, -14.884], [-0.395, 8.84, -14.016], [-0.247, 1.1, -13.981], [-0.26, 5.095, -13.915], [-2.878, 4.911, -13.13], [3.025, 4.982, -12.906], [-1.041, 3.111, -12.716], [1.466, 7.157, -12.765], [1.345, 3.108, -12.77], [-1.198, 6.803, -11.98], [0.177, 0.96, -11.171], [-0.148, 9.092, -11.091], [2.069, 5.207, -10.769], [-1.842, 4.386, -10.66], [1.9, 7.736, -9.866], [0.26, 10.975, -9.715], [1.678, 2.594, -9.612], [0.136, 4.679, -9.461], [-2.055, 7.417, -7.304], [2.102, 7.38, -7.304], [0.014, 5.914, -7.263], [-4.144, 5.92, -7.273], [-2.087, 8.855, -5.218], [-2.087, 2.952, -5.218], [0.0, 10.331, -5.218], [0.0, 4.428, -5.218], [-4.174, 5.904, -3.131], [0.0, 5.904, -3.131], [-2.087, 7.38, -3.131], [2.087, 7.38, -3.131], [-2.087, 8.855, -1.044], [-2.087, 2.952, -1.044], [0.0, 10.331, -1.044], [0.0, 4.428, -1.044], [-4.174, 5.904, 1.044], [0.0, 5.904, 1.044], [-2.087, 7.38, 1.044], [2.087, 7.38, 1.044], [-2.087, 8.855, 3.131], [-2.087, 2.952, 3.131], [0.0, 10.331, 3.131], [0.0, 4.428, 3.131], [-4.174, 5.904, 5.218], [0.0, 5.904, 5.218], [-2.087, 7.38, 5.218], [2.087, 7.38, 5.218], [2.102, 8.835, 7.274], [2.08, 2.985, 7.286], [0.021, 10.322, 7.31], [-0.009, 4.442, 7.323], [-2.095, 7.42, 9.364], [2.098, 7.336, 9.384], [-0.089, 5.823, 9.505], [-0.006, 11.544, 9.558], [-1.652, 3.5, 10.942], [0.599, 1.776, 11.3], [1.957, 5.942, 11.394], [-1.104, 8.784, 11.457], [-1.212, 5.998, 12.11], [0.442, 10.72, 12.126], [1.49, 8.255, 13.299], [0.706, 6.024, 13.349], [-0.327, 2.283, 13.306], [1.507, 3.822, 13.416], [-2.867, 5.874, 14.104], [3.07, 6.028, 14.289], [-0.919, 7.807, 14.404], [-1.028, 4.231, 14.422], [0.706, 1.97, 15.348], [0.602, 9.852, 15.337], [0.716, 5.948, 15.611], [-1.811, 5.973, 16.312], [2.354, 3.943, 16.132], [2.342, 7.989, 16.134], [-0.163, 7.915, 17.094], [3.956, 5.966, 16.979], [-0.157, 3.993, 17.086], [-2.682, 7.932, 17.972], [1.542, 5.948, 18.02], [-2.712, 3.983, 17.911], [-1.004, 2.039, 18.823], [-1.008, 5.936, 18.836], [-1.01, 9.864, 18.83], [-3.553, 5.955, 19.599], [0.672, 3.976, 19.688], [0.678, 7.912, 19.708], [-1.838, 7.921, 20.562], [2.341, 5.956, 20.627], [-1.858, 3.982, 20.516], [-0.169, 2.021, 21.45], [-0.204, 5.927, 21.401], [-0.171, 9.9, 21.458]]}}], "notes_on_the_results": {"notes": ["in cell 1 the two interfaces together are rich in the semiconductor's anions, as the search could choose among a face's endings and add atoms; a real contact with fewer to draw on could have another barrier", "the chemical potentials given are in the middle of the range that the two crystals allow; the search could add or remove atoms at those, as if from a reservoir, and the interface energy includes what that gained; had the two crystals been their only source, with pure elements left over, the same cells would give about 0.0 J/m², or less if those elements reacted in turn", "in its cell the two crystals have mixed, so the interface isn't abrupt: the barrier there is that of the mixed layer found, and not of the contact's own crystal and face, and the interface energy includes the heat of that reaction, as far as this thin cell and short search let it go"]}, "run_times": ["structure search with the learned potential PET-MAD (94 atoms): 627 s on 16 vCPUs (Intel Xeon).", "r²SCAN relaxation in our DFT code (94 atoms): 131 s on 16 vCPUs (Intel Xeon).", "r²SCAN single point in our DFT code (94 atoms): 358 s on 16 vCPUs (Intel Xeon)."]}